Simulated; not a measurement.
{"formula": "Y2Ir9B6", "space_group": "P6/mmm", "property": "Mössbauer parameters", "of": {"nucleus": "193Ir"}, "method": {"name": "r²SCAN", "program": "dft", "known_error": "These runs use's own PAW data, which differ from the ground state's."}, "notes": ["Spin–orbit coupling is left out, which can move the gradients at and beside Ir. In our tests it moved some heavy elements' by next to nothing, and Bi's in Bi₂Se₃ by over half."], "caution": "Some of these results are doubtful; see the notes after them.", "values": {"sites": {"Ir1": {"isomer_shift_mm_per_s": -0.22, "quadrupole_splitting_mm_per_s": 1.04, "Vzz_1e21_V_per_m2": 6.73, "asymmetry": 0.16, "Vzz_axis": "at right angles to c"}, "Ir2": {"isomer_shift_mm_per_s": -0.04, "quadrupole_splitting_mm_per_s": 2.19, "Vzz_1e21_V_per_m2": 13.7, "asymmetry": 0.45, "Vzz_axis": "at right angles to c"}}, "mean_isomer_shift_mm_per_s": -0.1}, "structure": {"cell": {"a": 5.61, "c": 8.595}, "sites": [["Y", "2e", 0, 0, 0.2019], ["Ir", "3f", 0.5, 0, 0], ["Ir", "6i", 0.5, 0, 0.3361], ["B", "2d", "1/3", "2/3", 0.5], ["B", "4h", "1/3", "2/3", 0.1676]], "relaxed_in": "r²SCAN", "starting_structure": "a calculated one from the Open Quantum Materials Database"}, "ground_state": {"method": "r²SCAN", "program": "dft", "energy_above_hull_meV_per_atom": 0, "magnetic_order": "none"}, "notes_on_the_results": {"notes": ["The parameters are for atoms at rest. Velocities are for the γ ray of 73 keV. The splitting has the sign of eQVzz, for the ground level's tabulated quadrupole moment Q of +751 mb (Stone, IAEA, INDC(NDS)-0833, 2021). A site's number counts its element's sites in the structure's order.", "At Ir1, a coarser mesh of k-points changes the quadrupole splitting by 0.06 mm/s.", "By Löwdin's projections in the DFT code, Ir1's d orbitals hold 7.87 electrons, and dxy + dx²−y² − (dxz + dyz)/2 − dz² is −0.43, with z along the axis of Vzz; Ir2's d orbitals hold 7.88 electrons, and dxy + dx²−y² − (dxz + dyz)/2 − dz² is −0.47, with z along the axis of Vzz. These counts move charge from anions to cations, so they compare only between sites with like neighbours, and to about 0.03 electron. A positive imbalance makes Vzz more positive, but uneven p orbitals, which aren't counted, often outweigh it.", "The isomer shift is against Ir metal, from the density at the nucleus by a straight line that is fitted to the measured shifts of 7 sites. So few sites make the known error itself unsure, and five of them are complex ions, which we calculated in salts of our own choice."]}, "run_times": {"this_property": ["r²SCAN single point with electric field gradients (17 atoms, 1,152 k-points): 72 s on 4 vCPUs (Intel Xeon).", "r²SCAN single point with electric field gradients on a coarser k-mesh as a check (17 atoms, 486 k-points): 57 s on 4 vCPUs (Intel Xeon).", "r²SCAN single point (17 atoms, 486 k-points): 30 s on 4 vCPUs (AMD EPYC).", "Together these used 11 vCPU-minutes."]}}